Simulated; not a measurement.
{"formula": "MgCr2O4", "space_group": "Cmcm", "property": "the elastic constants, and the bulk, shear and Young's moduli", "method": {"name": "small strains, starting from the crystal as relaxed in RPBE", "program": "our DFT code", "run_in": "RPBE", "as_run": ["Our DFT code strained the relaxed crystal, in RPBE."], "in_general": "The cell is strained slightly along each independent direction, its atoms are relaxed, and the elastic constants are read from the stresses, in the ground state's own method and magnetic order. The moduli are Hill's means for a dense polycrystal at 0 K. They say how a perfect crystal gives at first, and nothing of when it yields or breaks. Our DFT code, VASP or ABINIT gives the forces and stresses, and our own scripts fit the constants to them. Outside our DFT code they also relax the atoms, and they correct VASP's stress for its cutoff."}, "notes": ["Our DFT code strained the relaxed crystal, in RPBE."], "structure": {"cell": {"a": 2.889, "b": 9.638, "c": 9.846}, "sites": [["Mg", "4c", 0, 0.1114, 0.25], ["Cr", "8f", 0, 0.3676, 0.0712], ["O", "4a", 0, 0, 0], ["O", "4c", 0, 0.4612, 0.25], ["O", "8f", 0, 0.2712, 0.6135]], "relaxed_in": "RPBE", "starting_structure": "a calculated one from the Materials Project"}, "values": {"bulk_modulus_in_GPa": 167, "shear_modulus_in_GPa": 85, "Young's_modulus_in_GPa": 217}, "notes_on_the_results": {"notes": ["Elastic constants in GPa (atoms relaxed under strains of about 1%, x along a and y in the plane of a and b, averaged over magnetic domains): C₁₁ = 315, C₁₂ = 103, C₁₃ = 65.0, C₂₂ = 311, C₂₃ = 114, C₃₃ = 319, C₄₄ = 108, C₅₅ = 37.1, C₆₆ = 95.2.", "A polycrystal, by Hill's mean: bulk modulus 167 GPa, shear modulus 84.5 GPa, Young's modulus 217 GPa, Poisson's ratio 0.28."]}, "run_times": {"this_calculation": ["Our DFT code, RPBE relaxation in a fixed cell for the elastic constants, 9 runs (28 atoms, 90 k-points, spin-polarised): from 14 s (4 steps) to 46 s (5 steps) on 16 vCPUs, summing to 4.3 min."]}}